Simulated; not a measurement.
{"formula": "LaMn2Al9", "space_group": "P6/mmm", "property": "orbital make-up of the electronic states", "method": {"name": "r²SCAN, with Löwdin's projections of the states", "program": "our DFT code", "known_error": "In our tests on 61 crystals, our DFT code and VASP agreed within 0.05 eV on a centre and 1 point on a share nine times in ten, but another choice of orbitals often changes a share by 10 to 60% of itself, and typically moves a centre by 0.1 eV, or by 0.3 for an early metal's d and 0.7 for a metal's p."}, "notes": ["Our DFT code projects the states on free atoms' orbitals, made orthogonal by Löwdin's method, and our own script averages over energy, so counts and shares are approximate.", "A shell's centre is the mean energy of the middle 80% of its filled states, over all its element's atoms, and its marks are the means around their 10% and 90% points. Its count includes its share of the bonds, so a formally empty shell has one too.", "Energies are from the Fermi level, and states are counted down to −12 eV, or −17 for La 5d and Al 3p. A shell may have gaps between its marks, so its centre is a mean and needn't be a level. Weight in a distant band can pull a mark far out, and the centre too.", "Densities of states are of both spins, and are converged to about 5%, except beside narrow peaks and in dips. Those at the Fermi level are averaged over about 0.1 eV, so beside a steep edge they take in its tail.", "The rest of the states lies in shells that aren't named, such as most elements' outer s, or in no orbital, as between the atoms. Most metals' empty p shells aren't projected on, so their neighbours' counts and shares take in part of that weight.", "The d shell of La is wide enough to take in part of the neighbours' states, so its weight in the filled states and at the Fermi level can be too high.", "The f shell of La is empty in the free atom, so its count is mixed in from other states, and its weight in the filled states and at the Fermi level depends much on the projection.", "The remaining notes are on the crystal's structure and ground state.", "r²SCAN can give a metal moments that are too large, or that the real one lacks, and can choose the wrong order."], "values": {"filled_shells": {"La 5d": {"electrons_per_atom": 1.9, "centre_eV": -2.34, "lower_mark_eV": -5.5, "upper_mark_eV": -0.6}, "La 4f": {"electrons_per_atom": 0.2, "centre_eV": -0.97, "lower_mark_eV": -3.0, "upper_mark_eV": -0.1}, "Mn 3d": {"electrons_per_atom": 6.2, "centre_eV": -1.9, "lower_mark_eV": -3.7, "upper_mark_eV": -0.5}, "Al 3p": {"electrons_per_atom": 2.1, "centre_eV": -3.4, "lower_mark_eV": -7.5, "upper_mark_eV": -0.7}}, "states_at_the_fermi_level_per_eV_per_atom": 0.33, "mean_states_per_eV_per_atom_in_ranges_from_the_fermi_level": {"−1.5 to 0 eV": 0.6, "−0.3 to 0 eV": 0.49, "0 to 0.3 eV": 0.25, "0 to 1.5 eV": 0.48}, "shares_at_the_fermi_level_percent": {"Mn 3d": 41, "Al 3p": 39, "La 5d": 6, "La 4f": 3, "the rest": 10}, "states_at_the_fermi_level_per_eV_per_atom_of_its_element": {"La 5d": 0.25, "La 4f": 0.13, "Mn 3d": 0.8, "Al 3p": 0.17}}, "structure": {"cell": {"a": 8.023, "c": 3.846}, "sites": [["La", "1a", 0, 0, 0], ["Mn", "2c", "1/3", "2/3", 0], ["Al", "3f", 0.5, 0, 0], ["Al", "6m", 0.2109, 0.4218, 0.5]], "relaxed_in": "r²SCAN", "starting_structure": "a calculated one from the Alexandria database"}, "ground_state": {"method": "r²SCAN", "program": "our DFT code", "energy_above_hull_meV_per_atom": 79, "magnetic_order": "antiferromagnetic"}, "notes_on_the_results": {"notes": ["Within 1.5 eV of the Fermi level the density of states, per eV and atom and averaged over about 0.1 eV, is highest (1.05) at the upper end of that range. Within 1.5 eV of the Fermi level it is lowest (0.23) at +0.15 eV."]}, "run_times": {"this_property": ["Our DFT code, r²SCAN single point with density of states (12 atoms, 225 k-points, 1,700-point k-mesh for the density of states, spin-polarised): 42 s on 16 vCPUs (AMD EPYC)."]}}